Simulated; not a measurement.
{"formula": "SrCaSi", "space_group": "Pnma", "property": "point defect", "of": {"defect": "Li on Ca's site"}, "method": {"name": "HSE06 supercell at one k-point, with the atoms held where r²SCAN left them after a search in PBEsol, and corrected for its size", "program": "VASP 6.6.1, with our DFT code for the band gap and the permittivities, and pydefect 0.10.1 for the correction", "known_error": "Only two deep acceptors' levels were checked, which were 0.06 and 0.13 eV deeper than measured."}, "notes": ["Charges from +1 to −1 were calculated, in a supercell of 48 atoms whose images lie 12.2 Å apart. There, at one mean-value k-point, away from Γ, VASP relaxed ten defect structures with PBEsol, and then, with r²SCAN, the best at each charge that the defect held. A relaxation stops, often at its first step in the second functional, once it is predicted to gain under 4 meV more in the first or 8 meV in the second, and that gain is counted. One that runs out of steps may have up to 50 meV left. The size correction (after Kumagai and Oba) uses a static permittivity of 23 to 26 by axis.", "Only the nearest neighbours are listed, so longer bonds may be left out.", "A shallow level's depth isn't the hybrid's own, since the model takes its mass and permittivity from the study in r²SCAN."], "caution": "Some of these results are doubtful; see the notes after them.", "values": {"host_band_gap_eV": 0.86, "stable_charges": [0, -1], "transition_levels": [{"charges": "0/-1", "above_valence_band_eV": 0.01, "below_conduction_band_eV": 0.84, "kind": "shallow acceptor"}]}, "structure": {"cell": {"a": 8.098, "b": 4.933, "c": 9.097}, "sites": [["Sr", "4c", 0.0222, 0.25, 0.1794], ["Ca", "4c", 0.1475, 0.25, 0.5744], ["Si", "4c", 0.2681, 0.25, 0.895]], "relaxed_in": "r²SCAN", "starting_structure": "a measured one from the Crystallography Open Database"}, "ground_state": {"method": "r²SCAN", "program": "our DFT code", "energy_above_hull_meV_per_atom": 0, "magnetic_order": "none"}, "notes_on_the_results": {"notes": ["VASP then ran HSE06 on two of the defect's structures and on the perfect cell, with the atoms held. Those are the states that were stable in r²SCAN or might become so, and the hybrid hasn't tested any other charge. The valence-band top is the perfect cell's highest level, moved by r²SCAN's step from its k-point to the true top, and the gap of 0.9 eV is HSE06's by our DFT code.", "As the Fermi level rises through the gap, the defect's charge goes from 0 to −1. (0/−1) is shallow: no deeper state of its hole was found, and a hydrogen-like model with a calculated band mass of 0.65 free-electron masses binds it by roughly 0.015 eV. No positive state was found to be stable in the gap.", "Counting from the valence-band top, the study from r²SCAN's energies, in the same gap, has (0/−1) shallow, about 0.015 eV from the valence-band top by a hydrogen-like model.", "At a charge of −1, it has 4 Si at 3.00 to 3.21 Å, 3 Sr at 3.46 to 3.51 Å and 2 Ca at 3.54 Å, where Ca had 4 Si at 3.04 to 3.09 Å, 2 Sr at 3.60 Å and 2 Ca at 3.69 Å.", "In HSE06 some of the charge is in a band at a charge of 0, so that state is left out.", "These further numbers aren't settled. A state at a charge of 0 isn't counted, since some of the charge is in a band. If it is counted, then by HSE06's own states, at 0 and −1, (0/−1) lies 0.18 eV above the valence-band top. The energy of so spread a hole depends on the cell. At its one k-point, the perfect crystal's highest filled level lies 0.05 eV below the valence-band top, and the hole gains up to 0.09 eV by exchange with itself.", "The remaining notes are on the crystal's structure and ground state.", "At its size, the gap in r²SCAN is typically 20 to 40% too narrow, by our tests, and can be under half the real one."]}, "run_times": {"this_property": ["Our DFT code, r²SCAN single point (12 atoms, 45 k-points): 8 s on 4 vCPUs (AMD EPYC).", "Our DFT code, HSE06 single point with band energies (12 atoms, 54 k-points, bands at 3 k-points): 2.5 min on 16 vCPUs (AMD EPYC).", "Our DFT code, r²SCAN single point with band energies (12 atoms, 54 k-points, bands at 4 k-points): 9 s on 4 vCPUs (AMD EPYC).", "Our DFT code, r²SCAN DFPT Γ-point phonons, permittivity and Born charges with their ground state (12 atoms, 108 k-points, 500-point k-mesh for the density and further k-points of its own for the field's response): 2.3 min on 16 vCPUs (AMD EPYC).", "pydefect, finite-size charge corrections, 10 runs: 2 to 3 s each on 4 vCPUs (AMD EPYC), summing to 21 s.", "Its runs, timed or not, include those on the perfect crystal, and the semilocal search for the defect's structures."]}}